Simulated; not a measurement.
{"formula": "TiTaSbO6", "space_group": "P-1", "property": "spin–orbit splittings at the band edges", "method": {"name": "r²SCAN with spin–orbit coupling", "program": "dft", "known_error": "In our tests on 11 semiconductors with no atom heavier than tellurium, r²SCAN's split-off energies were typically 5% under the measured ones (in Carrier and Wei, arXiv:cond-mat/0403409), while its gaps are usually too narrow, and its spin splittings have had only one test against measurement (Sakano et al., arXiv:1205.3005)."}, "notes": ["The bands, and so the gap, were made self-consistent with spin–orbit coupling, with no atom moved.", "The crystal has an inversion, which with time reversal keeps every level twofold, so no band's spins are split.", "Coordinates of k are in the reciprocal axes of the conventional cell.", "The remaining notes are on the crystal's structure and ground state.", "The gap in r²SCAN is typically 20 to 30% too narrow, by our tests."], "structure": {"cell": {"a": 4.837, "b": 5.507, "c": 8.65, "alpha": 91.55, "beta": 106.26, "gamma": 90.38}, "sites": [["Ti", "2i", 0.0643, 0.3274, 0.1528], ["Ta", "2i", 0.4138, 0.1752, 0.8482], ["Sb", "2i", 0.2981, 0.7424, 0.4991], ["O", "2i", 0.0945, 0.9244, 0.7772], ["O", "2i", 0.1741, 0.4311, 0.7743], ["O", "2i", 0.2214, 0.6527, 0.0606], ["O", "2i", 0.3424, 0.1514, 0.063], ["O", "2i", 0.3502, 0.4161, 0.3625], ["O", "2i", 0.4863, 0.0865, 0.6365]], "relaxed_in": "r²SCAN", "starting_structure": "a calculated one from the Materials Project"}, "values": {"r²SCAN_gap_without_the_coupling_eV": 2.8, "r²SCAN_gap_with_the_coupling_eV": 2.79, "valence_top_at": "zone-boundary point k = (0, 0, 0.5)", "conduction_bottom_at": "near k = (0.29, 0.29, −0.21)", "valence_spin_splitting_meV": 0, "valence_spin_splitting_coefficient_α_eV_Å": 0, "conduction_spin_splitting_meV": 0, "conduction_spin_splitting_coefficient_α_eV_Å": 0}, "ground_state": {"method": "r²SCAN", "program": "dft", "energy_above_hull_meV_per_atom": 8, "magnetic_order": "none"}, "notes_on_the_results": {"notes": ["Without the coupling, neither edge is a threefold level that lies clear of the other bands, so no split-off energy is given."]}, "run_times": {"this_property": ["r²SCAN+SOC single point with band energies (18 atoms, 48 k-points, with a search for the band edges over many further k-points): 20 s on 16 vCPUs (AMD EPYC)."]}}